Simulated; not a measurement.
{"formula": "VNiGa", "space_group": "I4mm", "property": "relaxed structure and formation energy", "method": {"name": "r²SCAN", "program": "dft", "known_error": "On magnetic metals in our tests, it missed measured formation enthalpies by 0.08 eV per atom and volumes by 2% on average. Its competing phases and elements may have used any of our builds. Put on one zero, their energies agreed within 0.13 meV per atom in nine of ten, but about one magnetic run in fifty ended in another state."}, "notes": ["A learned potential took the relaxation's first steps, and DFT finished it. No distortion of lower symmetry was looked for, except any that an order of spins or orbitals brings, so the crystal may be unstable against one.", "The hull is built from a list of measured and predicted phases of these elements, in the same method. Most of those were relaxed by a learned potential and then loosely by DFT, which in a few left the potential's cell as it was.", "In our tests the cohesive energies of 22 transition metals missed by 0.4 eV per atom on average, and a compound carries its elements' errors in proportion.", "The states at the Fermi level are averaged over about 0.1 eV.", "The formation energy is relative to bcc V, ferromagnetic fcc Ni and α-Ga.", "r²SCAN can give a metal moments that are too large, or that the real one lacks, and can choose the wrong order."], "caution": "Some of these results are doubtful; see the notes after them.", "values": {"formation_energy_eV_per_atom": -0.287, "energy_above_hull_meV_per_atom": 59, "cohesive_energy_eV_per_atom": 4.34, "band_gap_eV": 0.0, "states_at_fermi_level_per_eV_per_atom": 0.71, "unenhanced_sommerfeld_coefficient_mJ_per_K2_per_mol_of_atoms": 1.68, "density_g_per_cm3": 7.88, "volume_Å3_per_atom": 12.59, "magnetic_order": "antiferromagnetic", "kind_of_order_is_decided_in_this_method": true, "net_moment_μB_per_formula_unit": 0.0, "dimensions_of_bonding": 3, "is_polar": true, "nearest_neighbours_Å": {"Ni–Ga": 2.48, "V–Ni": 2.56}, "neighbours": {"V": "4 Ni at 2.56 Å, 4 Ga at 2.69 Å and 4 V at 2.69 Å [cuboctahedron]", "Ni": "4 Ga at 2.48 Å, 4 V at 2.56 Å and 4 Ni at 2.69 Å [cuboctahedron]", "Ga": "4 Ni at 2.48 Å, 4 V at 2.69 Å and 4 Ga at 2.69 Å [cuboctahedron]"}, "lowest_mixture_of_other_formulas": [{"formula": "V2NiGa", "space_group": "Immm", "share_of_atoms": 0.667, "formation_energy_eV_per_atom": -0.3, "structure_is_from": "Alexandria"}, {"formula": "NiGa", "space_group": "P6/mmm", "share_of_atoms": 0.333, "formation_energy_eV_per_atom": -0.402, "structure_is_by_analogy": true}], "energy_above_that_mixture_meV_per_atom": 47}, "structure": {"cell": {"a": 2.693, "c": 10.42}, "sites": [["V", "2a", 0, 0, 0], ["Ni", "2a", 0, 0, 0.3356], ["Ga", "2a", 0, 0, 0.6824]], "relaxed_in": "r²SCAN", "before_relaxation": {"source": "a calculated one from the Alexandria database", "space_group": "I4mm", "cell": {"a": 2.714, "c": 10.421}, "sites": [["V", "2a", 0, 0, 0], ["Ni", "2a", 0, 0, 0.3379], ["Ga", "2a", 0, 0, 0.6801]]}}, "notes_on_the_results": {"notes": ["The crystal lies 59 meV per atom above another structure of this formula, one from Alexandria in space group P6_3/mmc. That structure has a formation energy of −0.346 eV per atom and 12.8 Å³ per atom, and is listed with 6 atoms in its primitive cell. On its own mesh of k-points, that structure's gap is zero in r²SCAN.", "The NiGa in the mixture lies 41 meV per atom below a measured form, which is in space group Pm-3m (COD 1523760).", "In its magnetic order, a distortion strains the crystal by up to 0.6%, which is averaged out in the structure that is given."]}, "run_times": {"relaxation_and_ground_state": ["The learned potential PET-OMat, first guess at the structure, which DFT may not use (3 atoms): 11 s on 4 vCPUs (AMD EPYC).", "r²SCAN single point, 11 runs: from 6 s (3 atoms, 243 k-points, spin-polarised) to 43 s (6 atoms, 1,200 k-points, spin-polarised) on 4 vCPUs (Intel Xeon), summing to 3.5 min.", "r²SCAN relaxation, 2 runs (3 atoms, 1,125 k-points, spin-polarised, 6 steps): 21 to 26 s each on 4 vCPUs (Intel Xeon).", "r²SCAN relaxation, 3 runs (spin-polarised): from 12 s (6 atoms, 480 k-points, 6 steps) to 21 s (3 atoms, 6,561 k-points, 5 steps) on 16 vCPUs (AMD EPYC), summing to 53 s.", "r²SCAN single point with band energies (6 atoms, 1,200 k-points, bands at 462 k-points, spin-polarised): 43 s on 16 vCPUs (Intel Xeon).", "Together these used 44 vCPU-minutes."]}}